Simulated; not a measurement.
{"formula": "Sr2NiWO6", "space_group": "C2/m", "property": "band gap and magnetic moments under pressure", "method": {"name": "r²SCAN+U (U = 2.4 eV on Ni and 3 eV on W), from cells of slightly less and more volume with the shape and atoms relaxed, at 0 K", "program": "dft", "known_error": "In our tests of r²SCAN on nine mostly stiff crystals without moments, the gap's dE/d ln V was on average 1.0 eV from the measured one and its dE/dP 7 meV per GPa, though a soft crystal's error per GPa can be many times that, and those tests say nothing of a magnet's slopes."}, "notes": ["The slopes leave out spin–orbit coupling, which can change them.", "The remaining notes are on the crystal's structure and ground state.", "In our tests on oxides of divalent Mn or Ni, the gap in r²SCAN with a U was mostly too narrow, by up to 1.8 eV.", "r²SCAN+U can choose the wrong magnetic order, or give one to a crystal that really has none."], "caution": "Some of these results are doubtful; see the notes after them.", "values": {"gap_slope_with_pressure_meV_per_GPa": -13.4, "gap_slope_with_log_volume_eV": 2.08, "least_direct_gap_slope_with_log_volume_eV": 2.25, "log_moment_slope_with_log_volume": -0.02, "hydrostatic_bulk_modulus_GPa": 155}, "structure": {"cell": {"a": 9.658, "b": 5.571, "c": 5.615, "beta": 125.49}, "sites": [["Sr", "4i", 0.2506, 0, 0.7481], ["Ni", "2a", 0, 0, 0], ["W", "2d", 0, 0.5, 0.5], ["O", "4i", 0.2592, 0, 0.2081], ["O", "8j", 0.0267, 0.258, 0.2868]], "relaxed_in": "r²SCAN+U (U = 2.4 eV on Ni and 3 eV on W)", "starting_structure": "a calculated one from the Alexandria database"}, "ground_state": {"method": "r²SCAN+U", "program": "dft", "energy_above_hull_meV_per_atom": 0, "band_gap_eV": 3.57, "band_gap_with_spin_orbit_eV": 3.52, "magnetic_order": "antiferromagnetic"}, "notes_on_the_results": {"notes": ["With 2% less and more volume (steps of 0.02 in ln V), and the shape and atoms relaxed, in the same magnetic order, the pressure changes by +3.24 and −2.95 GPa, which is a bulk modulus of 155 GPa. Each 1% of volume changes a by 0.33%, b by 0.35% and c by 0.30%, and the angles too.", "The r²SCAN+U gap changes by −45 meV when squeezed and by +38 meV when stretched, so dE/d ln V is 2.08 eV and dE/dP is −13.4 meV per GPa.", "The least direct gap changes by −48 meV when squeezed and by +42 meV when stretched, so its dE/d ln V is 2.25 eV and its dE/dP is −14.5 meV per GPa.", "The integral of the spin density's size, which is 0.20 μB per atom, changes by +0.03% when squeezed and by −0.03% when stretched, so d ln m/d ln V is −0.02.", "Its elastic constants didn't settle whether the structure is mechanically stable, and these results are for it with its symmetry kept."]}, "run_times": {"this_property": ["r²SCAN+U relaxation in a fixed cell, 7 runs (20 atoms, 192 k-points, spin-polarised): from 33 s to 88 s (both of those: 3 steps) on 16 vCPUs, summing to 5.8 min.", "r²SCAN+U single point with band energies, 3 runs (20 atoms, 192 k-points, spin-polarised): from 22 s (bands at 59 k-points) to 29 s (bands at 61 k-points) on 16 vCPUs (AMD EPYC), summing to 74 s.", "Together these used 1.9 vCPU-hours."]}}